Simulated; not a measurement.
{"material": "amorphous Zr₀.₆Si₀.₄O₂ on monolayer WS₂", "family": "amorphous insulators on monolayer channels", "design": {"channel": "WS2", "host": "Zr", "guest": "Si", "share": 0.4, "nitrogen": 0}, "what": "one periodic stack of amorphous Zr₀.₆Si₀.₄O₂ and monolayer WS₂, with two interfaces", "formula": "W12Zr24H8O84S24Si16", "method": "A stack is periodic, with one perfect trigonal prismatic sheet of 12 formula units between the two faces of a film of the insulator. The film was melted and quenched alone by the learned potential PET-MAD, with every mass set to 25 u, and four hydrogens on each face, which extra anions balance (two H₂O in an oxide). Restraints kept it within 21 Å, the anions apart, and each hydrogen on an anion near its face. That potential, with D3's dispersion, laid the sheet on the film and set the stack's height. Then r²SCAN+rVV10 relaxed its atoms for up to about eight steps at Γ, and r²SCAN at one other k-point lined up the sheet and the film's middle by the potentials at their atoms. The insulator's edges are medians over 6 cells of the glass alone, which PET-MAD quenched and r²SCAN relaxed. They are from PBE0 with 1/ε∞ of exact exchange, in one snapshot of PET-MAD's zero-point and 300 K vibrations. The sheet is cut from the 2H crystal, as r²SCAN+rVV10 relaxes that. Its edges are the free sheet's in HSE06, each moved as spin–orbit coupling moves r²SCAN's. The code is our DFT code, but for the crystal, the spin–orbit shifts and the glass's ε∞, which are VASP's.", "check_against_measurements": {"summary": "This method failed its check, against 20 barriers for holes by photoemission on MoS₂ and WS₂ of one or more layers. A change of insulator was 1.31 eV off (root mean square), where 0.5 was allowed and predicting no change gives 1.28. The values were 1.0 eV off, and the worst, one each of TiO₂ and ZnO, 2.5 eV. Three changes of channel on silica were 0.95 eV off, against 0.57. Six conduction edges by internal photoemission were from 0.4 eV too low to 1.4 eV too high. These figures are from before hydrogen was tethered to the anions in the melt. The channel's gap, which the barrier for electrons subtracts, is unchecked, as are the density, the permittivity and the bonds.", "properties": {}}, "caveats": ["The barriers rest on the dipoles of the film's faces, which the potential and the assumed amount of hydrogen set, and the standard errors leave that out. The potential feels no long-range field, and nothing keeps a film unpolarised. So a stack's barriers are for the film's middle, between faces whose own can differ by 2 eV. An insulator that is grown on a sheet may meet it quite differently, and its screening of the sheet's gap isn't included.", "A stack has a gap if r²SCAN gives it over 0.3 eV at its one k-point. The others are averaged in, and the mean is unsound if they are the majority.", "By our own rule, a cell is partly crystallised if its cations' strongest Bragg peak is over half a perfect crystal's. Glassy ones have 0.15 to 0.4 of it, and some lie between.", "The hybrid's gaps of these glasses can miss those of real films by about 2 eV either way. Silica's is 9.9 eV against a measured 8.9 (Afanas'ev and Stesmans, 2000).", "The quick quench leaves defects in some films, such as molecules of water, or silicon with under four anions."], "against_photoemission": "This very pair wasn't compared. In the check's ZrO₂ on monolayer WS₂, the barrier for holes is 0.57 eV below one group's measured value. This design may miss by another amount.", "this_stack": {"electron_barrier_ev": 1.824, "hole_barrier_ev": 2.809, "r2scan_gap_at_one_k_point_ev": 2.422}, "mean_of_all_stacks": {"electron_barrier_ev": 1.64, "hole_barrier_ev": 2.997, "percent_with_a_gap": 100.0}, "partly_crystallised": false, "strongest_bragg_peak_of_the_cations": 0.204, "closest_pair_across_without_hydrogen": {"atoms": "S–O", "angstrom": 2.89}, "hydrogens_on_no_anion": 0, "oxygens_with_two_or_more_hydrogens": 2, "silicons_with_under_four_anions": 0, "quench_ps": 13.8, "structure_from_learned_potential": {"lattice_angstrom": [[10.97, 0.0, 0.0], [-5.485, 9.5, 0.0], [0.0, 0.0, 25.387]], "sites_fractional": [["W", 0.1647, 0.6677, 0.0595], ["S", 0.8338, 0.3353, 0.9989], ["S", 0.8312, 0.3351, 0.1218], ["W", 0.3325, 0.0017, 0.0592], ["S", 0.9985, 0.6681, 0.9981], ["S", 0.9989, 0.6693, 0.1214], ["W", 0.1661, 0.1685, 0.0611], ["S", 0.8325, 0.835, 0.9991], ["S", 0.8341, 0.8377, 0.1199], ["W", 0.3328, 0.5024, 0.0612], ["S", 0.0005, 0.1698, 0.9992], ["S", 0.9979, 0.1669, 0.1227], ["W", 0.4992, 0.8352, 0.0597], ["S", 0.1661, 0.5002, 0.9992], ["S", 0.1659, 0.5031, 0.1222], ["W", 0.4991, 0.3347, 0.0601], ["S", 0.1662, 0.0036, 0.9983], ["S", 0.1673, 0.0012, 0.1214], ["W", 0.6651, 0.668, 0.0602], ["S", 0.3313, 0.336, 0.9999], ["S", 0.3341, 0.3355, 0.1222], ["W", 0.8325, 0.0033, 0.0598], ["S", 0.4987, 0.6676, 0.999], ["S", 0.5004, 0.6707, 0.122], ["W", 0.6656, 0.1681, 0.0598], ["S", 0.3324, 0.8344, 0.9978], ["S", 0.3308, 0.8347, 0.1199], ["W", 0.8321, 0.5019, 0.0601], ["S", 0.4994, 0.1689, 0.9981], ["S", 0.4983, 0.1671, 0.1213], ["W", 0.0008, 0.8357, 0.0596], ["S", 0.665, 0.5019, 0.9985], ["S", 0.6652, 0.5014, 0.1215], ["W", 0.9991, 0.3351, 0.0611], ["S", 0.6659, 0.0015, 0.9979], ["S", 0.6654, 0.0017, 0.1208], ["O", 0.1615, 0.7455, 0.7876], ["O", 0.8709, 0.5501, 0.4176], ["O", 0.6409, 0.0095, 0.6943], ["O", 0.0926, 0.6555, 0.3397], ["O", 0.1302, 0.9322, 0.3349], ["O", 0.3396, 0.0902, 0.2637], ["Zr", 0.5987, 0.9012, 0.2735], ["Zr", 0.9268, 0.6649, 0.7617], ["Zr", 0.0984, 0.3191, 0.3753], ["Zr", 0.2629, 0.2197, 0.8133], ["Zr", 0.7018, 0.1274, 0.5112], ["O", 0.4159, 0.3278, 0.5446], ["O", 0.8916, 0.0129, 0.5993], ["Si", 0.657, 0.7205, 0.606], ["O", 0.9322, 0.3415, 0.3979], ["O", 0.5567, 0.5616, 0.7958], ["Zr", 0.2663, 0.3041, 0.5006], ["O", 0.0644, 0.5171, 0.4885], ["O", 0.4318, 0.3745, 0.278], ["O", 0.4844, 0.4281, 0.7035], ["O", 0.3155, 0.748, 0.4723], ["Zr", 0.511, 0.2237, 0.306], ["O", 0.711, 0.9493, 0.3476], ["Si", 0.9464, 0.0376, 0.5399], ["Zr", 0.2025, 0.617, 0.7405], ["Zr", 0.4821, 0.9162, 0.6394], ["O", 0.9164, 0.8313, 0.7346], ["Zr", 0.7581, 0.1588, 0.3542], ["Zr", 0.3107, 0.9499, 0.7936], ["O", 0.2159, 0.2793, 0.7374], ["O", 0.8387, 0.6918, 0.3189], ["O", 0.7956, 0.1477, 0.7774], ["O", 0.0615, 0.9784, 0.2429], ["Zr", 0.8652, 0.9042, 0.8112], ["O", 0.3436, 0.7936, 0.5741], ["O", 0.2409, 0.5327, 0.413], ["Si", 0.2046, 0.706, 0.2923], ["O", 0.6726, 0.4035, 0.2792], ["O", 0.6252, 0.0616, 0.5936], ["Si", 0.3491, 0.8657, 0.5168], ["O", 0.1715, 0.5765, 0.2528], ["O", 0.0947, 0.881, 0.4318], ["O", 0.7792, 0.3267, 0.4802], ["O", 0.3627, 0.7677, 0.3208], ["O", 0.167, 0.1957, 0.3207], ["O", 0.7211, 0.7131, 0.5505], ["O", 0.2395, 0.1064, 0.4752], ["O", 0.1695, 0.2925, 0.2315], ["Si", 0.5648, 0.4428, 0.7597], ["O", 0.051, 0.6589, 0.6961], ["O", 0.9358, 0.29, 0.6795], ["O", 0.2119, 0.8847, 0.5262], ["O", 0.3184, 0.7038, 0.6689], ["O", 0.9753, 0.6535, 0.5777], ["O", 0.9102, 0.7495, 0.8265], ["Si", 0.9155, 0.9044, 0.6777], ["O", 0.505, 0.981, 0.7813], ["O", 0.9153, 0.0464, 0.6961], ["Si", 0.8166, 0.3866, 0.4199], ["O", 0.0352, 0.1054, 0.8063], ["O", 0.4907, 0.0071, 0.5037], ["O", 0.5587, 0.7285, 0.4223], ["Si", 0.1311, 0.9437, 0.4912], ["O", 0.2649, 0.4533, 0.3218], ["O", 0.0784, 0.1948, 0.5315], ["O", 0.5247, 0.5556, 0.6076], ["Si", 0.2257, 0.5772, 0.4735], ["O", 0.0674, 0.932, 0.6523], ["O", 0.2656, 0.0465, 0.8449], ["Zr", 0.9311, 0.4598, 0.5509], ["O", 0.9826, 0.0895, 0.4016], ["O", 0.7757, 0.8865, 0.881], ["Zr", 0.3343, 0.5836, 0.6044], ["O", 0.6879, 0.8788, 0.7764], ["Zr", 0.6496, 0.567, 0.2917], ["O", 0.7724, 0.7761, 0.6529], ["Si", 0.6559, 0.0027, 0.7607], ["O", 0.5468, 0.6954, 0.2902], ["O", 0.8662, 0.2495, 0.5668], ["O", 0.1246, 0.5388, 0.5982], ["O", 0.6893, 0.2954, 0.3776], ["O", 0.7477, 0.7039, 0.2207], ["O", 0.788, 0.979, 0.2378], ["O", 0.7998, 0.7566, 0.4185], ["O", 0.5949, 0.5156, 0.4671], ["O", 0.3082, 0.9496, 0.6478], ["O", 0.2969, 0.1916, 0.6547], ["O", 0.9426, 0.217, 0.3123], ["Si", 0.321, 0.3327, 0.6861], ["O", 0.5534, 0.7868, 0.6123], ["Zr", 0.9917, 0.2368, 0.7477], ["Zr", 0.2015, 0.0949, 0.3916], ["O", 0.5626, 0.5449, 0.3669], ["O", 0.2396, 0.2975, 0.4198], ["Zr", 0.9743, 0.7244, 0.3744], ["O", 0.9958, 0.9274, 0.5214], ["O", 0.1919, 0.8218, 0.2553], ["O", 0.603, 0.0937, 0.2996], ["O", 0.2444, 0.0267, 0.7366], ["O", 0.3019, 0.4106, 0.837], ["O", 0.0655, 0.437, 0.7681], ["O", 0.7326, 0.5002, 0.7527], ["O", 0.4657, 0.2894, 0.787], ["O", 0.366, 0.64, 0.7806], ["Zr", 0.9931, 0.1135, 0.2561], ["Si", 0.2307, 0.0308, 0.6731], ["Si", 0.4251, 0.5702, 0.8223], ["O", 0.8102, 0.0092, 0.5031], ["O", 0.2968, 0.5157, 0.5176], ["Zr", 0.42, 0.6392, 0.3583], ["Zr", 0.7873, 0.9419, 0.4216], ["O", 0.4812, 0.6589, 0.8767], ["O", 0.4059, 0.2855, 0.8925], ["Si", 0.1826, 0.9602, 0.2731], ["Zr", 0.1324, 0.7224, 0.6227], ["Si", 0.2716, 0.3357, 0.2825], ["O", 0.395, 0.1746, 0.3709], ["Zr", 0.8206, 0.1303, 0.6366], ["O", 0.4729, 0.8913, 0.2173], ["O", 0.2676, 0.4189, 0.6504], ["Si", 0.6353, 0.6294, 0.4222], ["O", 0.7095, 0.0794, 0.4303], ["Zr", 0.6137, 0.4913, 0.5453], ["O", 0.732, 0.4181, 0.5674], ["H", 0.3967, 0.9111, 0.218], ["H", 0.8388, 0.7147, 0.2125], ["H", 0.7666, 0.8016, 0.2245], ["H", 0.1784, 0.5935, 0.2155], ["H", 0.4418, 0.3856, 0.8959], ["H", 0.8065, 0.8599, 0.9123], ["H", 0.4831, 0.2748, 0.88], ["H", 0.5758, 0.7406, 0.8766]]}, "structure_after_r2scan": {"lattice_angstrom": [[10.97, 0.0, 0.0], [-5.485, 9.5, 0.0], [0.0, 0.0, 25.387]], "sites_fractional": [["W", 0.1746, 0.7212, 0.059], ["S", 0.8431, 0.3879, 0.9975], ["S", 0.8414, 0.3878, 0.1214], ["W", 0.3418, 0.0551, 0.0586], ["S", 0.0084, 0.7211, 0.9971], ["S", 0.0083, 0.721, 0.1213], ["W", 0.1752, 0.2213, 0.0598], ["S", 0.8428, 0.888, 0.9984], ["S", 0.843, 0.8889, 0.1202], ["W", 0.343, 0.5562, 0.06], ["S", 0.0092, 0.2221, 0.9977], ["S", 0.0069, 0.2194, 0.1216], ["W", 0.5089, 0.8882, 0.0594], ["S", 0.1755, 0.5542, 0.9978], ["S", 0.1757, 0.5559, 0.1213], ["W", 0.5085, 0.3878, 0.0589], ["S", 0.1747, 0.0552, 0.9973], ["S", 0.1767, 0.0549, 0.1211], ["W", 0.6747, 0.7205, 0.0594], ["S", 0.3414, 0.3903, 0.9984], ["S", 0.3431, 0.3885, 0.1214], ["W", 0.8415, 0.0552, 0.0591], ["S", 0.5089, 0.7219, 0.9978], ["S", 0.5102, 0.7225, 0.1217], ["W", 0.6758, 0.2211, 0.0592], ["S", 0.3418, 0.8875, 0.997], ["S", 0.3407, 0.8887, 0.1199], ["W", 0.8419, 0.5543, 0.0591], ["S", 0.5098, 0.2217, 0.9973], ["S", 0.5084, 0.2208, 0.1209], ["W", 0.0102, 0.8882, 0.0593], ["S", 0.6753, 0.5548, 0.997], ["S", 0.6742, 0.5526, 0.1205], ["W", 0.0086, 0.3879, 0.0599], ["S", 0.675, 0.0543, 0.9971], ["S", 0.6752, 0.0547, 0.1212], ["O", 0.1562, 0.724, 0.7863], ["O", 0.8716, 0.5388, 0.4189], ["O", 0.6418, 0.9944, 0.6929], ["O", 0.0894, 0.6423, 0.3408], ["O", 0.1299, 0.9202, 0.3358], ["O", 0.3373, 0.0806, 0.2644], ["Zr", 0.5974, 0.8925, 0.273], ["Zr", 0.9244, 0.6462, 0.7616], ["Zr", 0.1, 0.3097, 0.3752], ["Zr", 0.259, 0.1987, 0.8126], ["Zr", 0.7005, 0.1141, 0.5108], ["O", 0.4153, 0.3132, 0.5459], ["O", 0.894, 0.0023, 0.5984], ["Si", 0.6551, 0.706, 0.6049], ["O", 0.9315, 0.328, 0.3989], ["O", 0.5545, 0.5484, 0.7943], ["Zr", 0.2698, 0.2934, 0.5002], ["O", 0.0641, 0.5028, 0.4885], ["O", 0.4331, 0.366, 0.2775], ["O", 0.4816, 0.4107, 0.7031], ["O", 0.313, 0.7358, 0.4716], ["Zr", 0.5115, 0.2152, 0.3061], ["O", 0.7093, 0.9381, 0.3474], ["Si", 0.9479, 0.028, 0.5389], ["Zr", 0.1991, 0.5972, 0.739], ["Zr", 0.4812, 0.9025, 0.6391], ["O", 0.9134, 0.8123, 0.7338], ["Zr", 0.7581, 0.1481, 0.3546], ["Zr", 0.3088, 0.9273, 0.793], ["O", 0.2118, 0.2605, 0.7364], ["O", 0.8397, 0.6852, 0.3199], ["O", 0.7934, 0.1262, 0.7773], ["O", 0.0569, 0.9635, 0.2444], ["Zr", 0.8596, 0.8845, 0.8104], ["O", 0.3432, 0.7792, 0.5734], ["O", 0.2407, 0.5201, 0.4128], ["Si", 0.2013, 0.6936, 0.2934], ["O", 0.6746, 0.3964, 0.2809], ["O", 0.6251, 0.0446, 0.5928], ["Si", 0.3483, 0.8527, 0.5166], ["O", 0.1636, 0.5617, 0.2547], ["O", 0.0954, 0.8695, 0.4323], ["O", 0.7784, 0.3145, 0.4809], ["O", 0.3595, 0.7558, 0.3215], ["O", 0.168, 0.1854, 0.3211], ["O", 0.7187, 0.6974, 0.5494], ["O", 0.2409, 0.0951, 0.4755], ["O", 0.1686, 0.2798, 0.232], ["Si", 0.5616, 0.4272, 0.7596], ["O", 0.0491, 0.6421, 0.6949], ["O", 0.9352, 0.2743, 0.6799], ["O", 0.212, 0.8728, 0.5269], ["O", 0.3181, 0.6909, 0.6679], ["O", 0.9765, 0.6416, 0.5761], ["O", 0.9078, 0.7326, 0.8258], ["Si", 0.914, 0.8877, 0.6776], ["O", 0.5029, 0.96, 0.779], ["O", 0.9147, 0.0301, 0.6955], ["Si", 0.8173, 0.375, 0.4207], ["O", 0.0311, 0.0842, 0.8051], ["O", 0.4891, 0.9945, 0.5031], ["O", 0.5558, 0.7147, 0.4225], ["Si", 0.132, 0.9324, 0.4916], ["O", 0.2657, 0.4424, 0.3218], ["O", 0.0797, 0.1853, 0.5299], ["O", 0.5235, 0.5408, 0.6072], ["Si", 0.2256, 0.5648, 0.4732], ["O", 0.0659, 0.9154, 0.6519], ["O", 0.2694, 0.0268, 0.844], ["Zr", 0.9318, 0.4463, 0.5513], ["O", 0.9814, 0.0737, 0.4009], ["O", 0.7648, 0.8653, 0.8791], ["Zr", 0.3351, 0.5702, 0.6039], ["O", 0.6843, 0.8567, 0.7732], ["Zr", 0.6534, 0.5618, 0.29], ["O", 0.7716, 0.7626, 0.6514], ["Si", 0.6543, 0.9825, 0.7589], ["O", 0.5468, 0.6871, 0.2897], ["O", 0.8648, 0.2351, 0.5665], ["O", 0.1233, 0.525, 0.5982], ["O", 0.6896, 0.2839, 0.3787], ["O", 0.7684, 0.7109, 0.222], ["O", 0.7871, 0.9721, 0.238], ["O", 0.7967, 0.7419, 0.4197], ["O", 0.5859, 0.4979, 0.4665], ["O", 0.3067, 0.935, 0.6464], ["O", 0.2934, 0.1755, 0.654], ["O", 0.9433, 0.2071, 0.3132], ["Si", 0.3181, 0.3166, 0.6856], ["O", 0.5507, 0.7711, 0.6112], ["Zr", 0.9903, 0.2189, 0.748], ["Zr", 0.2016, 0.0828, 0.3918], ["O", 0.5641, 0.5356, 0.3656], ["O", 0.2375, 0.2844, 0.4198], ["Zr", 0.9732, 0.7131, 0.3756], ["O", 0.9971, 0.9169, 0.5215], ["O", 0.1906, 0.8104, 0.2563], ["O", 0.6033, 0.085, 0.2997], ["O", 0.2438, 0.0087, 0.7362], ["O", 0.2982, 0.3918, 0.8337], ["O", 0.063, 0.4188, 0.7681], ["O", 0.7291, 0.4823, 0.7525], ["O", 0.4611, 0.2753, 0.7875], ["O", 0.3622, 0.6246, 0.7799], ["Zr", 0.9929, 0.1033, 0.2571], ["Si", 0.2292, 0.015, 0.6727], ["Si", 0.4211, 0.5526, 0.8213], ["O", 0.811, 0.9975, 0.5024], ["O", 0.2987, 0.5052, 0.5171], ["Zr", 0.4199, 0.6288, 0.3576], ["Zr", 0.7865, 0.9284, 0.421], ["O", 0.4728, 0.6371, 0.8769], ["O", 0.3361, 0.2396, 0.8973], ["Si", 0.1814, 0.949, 0.2739], ["Zr", 0.1318, 0.7094, 0.6224], ["Si", 0.2725, 0.3245, 0.2826], ["O", 0.3948, 0.1649, 0.3709], ["Zr", 0.8212, 0.1163, 0.6364], ["O", 0.4653, 0.8745, 0.2185], ["O", 0.2664, 0.4052, 0.6502], ["Si", 0.6317, 0.615, 0.4221], ["O", 0.7089, 0.0665, 0.4302], ["Zr", 0.6129, 0.4759, 0.545], ["O", 0.7321, 0.4045, 0.5682], ["H", 0.3865, 0.8903, 0.2179], ["H", 0.8679, 0.7408, 0.2251], ["H", 0.7704, 0.8023, 0.2228], ["H", 0.1892, 0.58, 0.2181], ["H", 0.3803, 0.3388, 0.9061], ["H", 0.7946, 0.8456, 0.9121], ["H", 0.3991, 0.2038, 0.9051], ["H", 0.5652, 0.7221, 0.8773]]}, "definitions": "The barrier for holes is the channel's valence edge less the insulator's, and that for electrons is the insulator's conduction edge less the channel's. By our own rule, the glass's valence edge passes over one filled level for every 20 anions, which in oxides usually puts it 0.2 to 0.7 eV under the highest, and with nitrogen can put it further. Its conduction edge passes over up to as many empty levels that are spread over fewer than ten atoms.", "run_times": ["r²SCAN and HSE06 on the channel in our DFT code, 2 runs (3 to 12 atoms): 22 to 28 s each on 16 vCPUs (AMD EPYC, Intel Xeon).", "melt, quench and vibrations of the glass with PET-MAD, 6 runs (105 atoms): 1,181 to 1,304 s each on 4 vCPUs (Intel Xeon).", "r²SCAN relaxation of the glass in our DFT code, 6 runs (105 atoms): 92 to 478 s each on 16 vCPUs (AMD EPYC, Intel Xeon).", "levels of the glass in our DFT code, once with HSE06 and twice with dielectric-dependent PBE0, 6 runs (105 atoms): 206 to 408 s each on 16 vCPUs (AMD EPYC, Intel Xeon).", "melt and quench of the film with PET-MAD, 16 runs (132 atoms): 2,262 to 4,418 s each on 4 vCPUs (AMD EPYC).", "relaxation of the sheet on the film with PET-MAD and D3, 16 runs (168 atoms): 488 to 730 s each on 4 vCPUs (AMD EPYC).", "r²SCAN+rVV10 relaxation of the stack in our DFT code, 16 runs (168 atoms): 62 to 149 s each on 16 vCPUs (AMD EPYC)."]}